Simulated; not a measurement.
{"formula": "C12H8CdI2N4O", "space_group": "P2_1", "property": "effective masses", "method": {"name": "r²SCAN+rVV10 without spin–orbit coupling or phonons, as the bare bands' conductivity masses, averaged over each edge's carriers at 300 K", "program": "The DFT code and BoltzTraP2 26.3.1"}, "notes": ["A carrier's mass is the harmonic mean over directions.", "The distance to the next band is the least at one k-point, among the states within 0.1 eV of the edge.", "A density-of-states mass gives the effective density of states at 300 K, and can lie under the conductivity mass where a band isn't parabolic.", "Spin–orbit coupling on its heavy atoms can change the masses markedly.", "Values are capped at 50 mₑ. A heavier mass is only rough, and the interpolation's noise can make it far too light.", "Coordinates of k are in the reciprocal axes of the conventional cell.", "The remaining notes are on the crystal's structure and ground state.", "The gap in r²SCAN+rVV10 is typically 20 to 30% too narrow, by our tests.", "With spin–orbit coupling a gap in r²SCAN+rVV10 is usually too narrow, so it needn't be nearer the real one than the gap without."], "caution": "Some of these results are doubtful; see the notes after them.", "values": {"electron_mass_mₑ": 3.9, "electron_masses_by_direction_mₑ": {"at 16° from the normal to the ab plane": 1.7, "at 16° from a": 6.5, "along b": 38}, "electron_density_of_states_mass_mₑ": 5.1, "effective_density_of_conduction_states_at_300_K_per_cm3": 2.9e+20, "conduction_bottom_at": "zone-boundary point k = (0, 0, 0.5)", "distance_to_the_next_conduction_band_eV": 0.0, "hole_mass_mₑ": 16, "hole_masses_by_direction_mₑ": {"along b": 7.4, "at 2° from a": 20, "at 2° from the normal to the ab plane": "over 50"}, "hole_density_of_states_mass_mₑ": 9.8, "effective_density_of_valence_states_at_300_K_per_cm3": 7.6e+20, "valence_top_at": "zone-boundary point k = (0.5, 0, −0.5)", "distance_to_the_next_valence_band_eV": 0.0}, "structure": {"cell": {"a": 6.912, "b": 14.027, "c": 8.768, "beta": 112}, "sites": [["Cd", "2a", 0.0517, -0.0014, 0.4938], ["C", "2a", 0.0199, 0.7558, 0.1356], ["C", "2a", 0.0524, 0.813, 0.2711], ["C", "2a", 0.086, 0.2941, 0.0207], ["C", "2a", 0.1141, 0.2358, 0.1629], ["C", "2a", 0.1225, 0.4388, 0.8915], ["C", "2a", 0.159, 0.3875, 0.0348], ["C", "2a", 0.2063, 0.1976, 0.4128], ["C", "2a", 0.3007, 0.2017, 0.5902], ["C", "2a", 0.3585, 0.1188, 0.8287], ["C", "2a", 0.4144, 0.28, 0.6736], ["C", "2a", 0.477, 0.1933, 0.9229], ["C", "2a", 0.4966, 0.7752, 0.156], ["O", "2a", 0.2244, 0.2686, 0.3169], ["N", "2a", 0.0166, 0.4031, 0.7416], ["N", "2a", 0.0388, 0.1509, 0.1645], ["N", "2a", 0.0988, 0.1265, 0.3266], ["N", "2a", 0.271, 0.1228, 0.6655], ["H", "2a", 0.0781, 0.6833, 0.1516], ["H", "2a", 0.1373, 0.7865, 0.3946], ["H", "2a", 0.1767, 0.5115, 0.8966], ["H", "2a", 0.2417, 0.4198, 0.1537], ["H", "2a", 0.3326, 0.0535, 0.8847], ["H", "2a", 0.4076, 0.8346, 0.0849], ["H", "2a", 0.4314, 0.3424, 0.6066], ["H", "2a", 0.4544, 0.6871, 0.9442], ["I", "2a", 0.2681, 0.8583, 0.7173], ["I", "2a", 0.3387, 0.5511, 0.5148]], "relaxed_in": "r²SCAN+rVV10", "starting_structure": "a measured one from the Crystallography Open Database"}, "ground_state": {"method": "r²SCAN+rVV10", "program": "dft", "energy_above_hull_meV_per_atom": 259, "magnetic_order": "none"}, "notes_on_the_results": {"notes": ["Holes, whose edge lies at the zone-boundary point k = (0.5, 0, −0.5): 7.36 mₑ along b, 20.4 at 2° from a and 310 at 2° from the normal to the ab plane, with a harmonic mean of 15.9. Their density-of-states mass, with all bands and valleys, is 9.75 mₑ. At the edge's own wavevector, the next band lies 0.09 eV lower. Among the states within 0.1 eV of the edge, that vertical distance falls to zero.", "The remaining notes are on the crystal's structure and ground state.", "The ground state's band edges weren't searched for again with spin–orbit coupling, so its gap with that may be too wide."], "on_the_method": {"known_error": "We have no test on bands as narrow as its electrons' and holes', whose masses depend strongly on the functional, and whose real carriers often hop as small polarons."}}, "run_times": {"this_property": ["r²SCAN+rVV10 single point with band energies, 5 runs (56 atoms, 12 k-points): from 28 s (bands at 32 k-points) to 4.2 min (bands at 320 k-points) on 16 vCPUs (AMD EPYC), summing to 13 min.", "BoltzTraP2, band interpolation and Boltzmann transport (56 atoms, 10 bands, 251 irreducible k-points): 5 s on 4 vCPUs (AMD EPYC).", "Together these used 3.4 vCPU-hours."]}}